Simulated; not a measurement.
{"pair": "H–Hf", "atomic_numbers": [1, 72], "series": ["Short-range repulsion between H and another atom", "Short-range repulsion between Hf and another atom"], "about": "The energy of two neutral atoms as they're pushed together, over that of the separate atoms in the same method. It sets how an ion scatters and slows in plasma etching, sputtering and implantation. Each value is that of the lowest electronic state found with the nuclei at rest. A real collision can be too fast to stay in that state, and can eject electrons, and in a solid the neighbours change the last few eV.", "method": "All-electron calculations in PySCF, spin-unrestricted, with scalar relativity (spin-free X2C), Gaussian nuclei, density fitting and no spin–orbit coupling. The basis is Dyall's uncontracted all-electron triple-zeta one, to which we added even-tempered diffuse functions, and d and f functions in its gaps. It has no counterpoise correction. Of the functionals, r²SCAN is the main one, and only ωB97M-V has a term for dispersion.", "search": "At each distance r²SCAN searched the spins and the numbers of filled σ, π, δ and φ orbitals, in the like double-zeta basis, with real orbitals and the symmetry C2v. It moved one electron at a time, tried the neighbouring distances' configurations and orbitals, and tried opposite spins on the two atoms. The other methods ranked up to twelve of its configurations within 2 eV of its lowest, in that basis. Its own lowest few and each of theirs were then run in the triple-zeta basis, where each method gives its lowest. They all start from r²SCAN's orbitals, so they can miss a state that it puts higher or lacks, as where Hartree–Fock would part the two spins further, or slide into another of the same symmetry. No solution's stability was tested, so one may be a saddle point, and too high. For each free atom, up to eight within 2 eV were run in every method. A d-block atom was also run from every high-spin filling of its s and d orbitals, and of their hybrids. Under about 100 eV, Hartree–Fock then made a like search of its own for the pair, and gives the lower of its two results. MP2 and CCSD(T) weren't run on that search's states.", "correlated_methods": "CCSD(T) is unrestricted MP2 in the triple-zeta basis, plus the difference between CCSD(T) and MP2 in the double-zeta one, without its highest empty orbitals. For the pair it's the lowest over the configurations that are lowest in r²SCAN, ωB97M-V or MP2. A run with an amplitude over 0.6 has broken down, and isn't counted, for the pair or for an atom. CCSD(T) also needs the same Hartree–Fock determinant in both bases. So under 100 eV it isn't given where a jump in the difference between their MP2 correlation energies suggests otherwise, as at about 0.2% of points. MP2 and CCSD(T) correlate the outer 27 of the 73 electrons, and are given only at distances where a gap still lies between those and the rest. In MP2 tests of four heavy pairs that freeze shallow shells, that raised the repulsion by up to 4% at 20 to 110 eV, and by up to 16% at a few eV.", "formulas": "ZBL, Kr–C and Molière aren't calculations of this pair. They're the general screened Coulomb formulas that simulators of sputtering and implantation use, with the last two on Firsov's screening length, as in SDTrimSP's manual (Mutzke et al., report IPP 2019-02).", "numerical_checks": "A sample of 89 pairs was searched again, about twice as widely. Atoms with open d shells are the hardest to search, and there is one such atom in 39 of those pairs, and two in 14. Of the sample's 1845 distances, the second search was over 0.05 eV lower at 5 (at worst by 0.08 eV, for Mg–La at 2.2 Å, or 4% of its energy of 2.11 eV), and the first at 4 (at worst by 0.12 eV, for Br–Zr at 2 Å, or 7.1% of its energy of -1.67 eV). At 24 test geometries of 12 pairs, a much finer grid, exact integrals on the same density, and dropping fewer nearly dependent functions each moved r²SCAN's repulsion by at most 0.004 eV, and at most 0.7%.", "lab_check": "This sort of pair hasn't been checked against measurements, which we have only for pairs of noble gases. Pairs of noble gases missed our check against 26 curves of 14 pairs, which were fitted to the scattering of fast beams between 1954 and 1974, and mostly come from one review (Leonas, Sov. Phys. Usp. 15, 266 (1973)). At the middles of those curves, from 0.4 to 78 eV, r²SCAN's closest approach is off by a mean 5.4% (the mark was 5%, the signed mean is +3.7% and the worst 13%), CCSD(T)'s by 5.4% and the ZBL formula's by 9.7%. In its changes between pairs, of a mean 0.61 Å, r²SCAN is off by 21% (the mark was a third), with the right sign in 219 of the 222 over 0.1 Å.", "doubts": ["All the methods lack spin–orbit coupling, which is strong in Hf. In rough tests of six pairs with W, Pt, Pb or Bi (smeared r²SCAN without spin, in the double-zeta basis), it raised the repulsion by 8 to 48% at 2 to 5 eV, and moved it by up to 5% near 35 eV, and by at most 0.6% over 200 eV. So the last few eV are probably too low, and the free atom's spin needn't be the real one's."], "free_atoms_in_r²SCAN": {"H": {"spin": 1, "highest_filled_level_eV": -8.03}, "Hf": {"spin": 2, "highest_filled_level_eV": -3.78}}, "energies_eV": [{"distance_Å": 0.07, "r²SCAN": 7912.7, "LDA": 7912.5, "PBE0": 7912.2, "ωB97M-V": 7912.5, "Hartree–Fock": 7911.7, "MP2": 7911.9, "CCSD(T)": 7911.8, "ZBL": 8666.8, "Kr–C": 8304.4, "Molière": 7915.1}, {"distance_Å": 0.1, "r²SCAN": 4514.0, "LDA": 4513.8, "PBE0": 4513.6, "ωB97M-V": 4513.8, "Hartree–Fock": 4512.8, "MP2": 4513.2, "CCSD(T)": 4513.0, "ZBL": 5045.4, "Kr–C": 4744.3, "Molière": 4536.6}, {"distance_Å": 0.125, "r²SCAN": 3098.9, "LDA": 3098.5, "PBE0": 3098.4, "ωB97M-V": 3098.6, "Hartree–Fock": 3097.7, "MP2": 3098.0, "CCSD(T)": 3097.7, "ZBL": 3502.1, "Kr–C": 3252.1, "Molière": 3115.3}, {"distance_Å": 0.15, "r²SCAN": 2229.7, "LDA": 2229.2, "PBE0": 2229.2, "ωB97M-V": 2229.4, "Hartree–Fock": 2228.4, "MP2": 2228.7, "CCSD(T)": 2228.4, "ZBL": 2551.6, "Kr–C": 2347.2, "Molière": 2252.8}, {"distance_Å": 0.2, "r²SCAN": 1247.2, "LDA": 1247.2, "PBE0": 1247.0, "ωB97M-V": 1247.1, "Hartree–Fock": 1245.9, "MP2": 1246.0, "CCSD(T)": 1245.7, "ZBL": 1487.7, "Kr–C": 1352.5, "Molière": 1309.3}, {"distance_Å": 0.25, "r²SCAN": 754.0, "LDA": 754.2, "PBE0": 753.9, "ωB97M-V": 754.0, "Hartree–Fock": 752.8, "MP2": 752.7, "CCSD(T)": 752.4, "ZBL": 940.9, "Kr–C": 850.2, "Molière": 837.8}, {"distance_Å": 0.3, "r²SCAN": 488.3, "LDA": 488.3, "PBE0": 488.2, "ωB97M-V": 488.3, "Hartree–Fock": 487.5, "MP2": 487.0, "CCSD(T)": 486.8, "ZBL": 628.2, "Kr–C": 565.4, "Molière": 572.2}, {"distance_Å": 0.35, "r²SCAN": 333.7, "LDA": 333.4, "PBE0": 333.6, "ωB97M-V": 333.7, "Hartree–Fock": 333.4, "MP2": 332.4, "CCSD(T)": 332.3, "ZBL": 436.5, "Kr–C": 391.2, "Molière": 409.1}, {"distance_Å": 0.4, "r²SCAN": 236.4, "LDA": 236.0, "PBE0": 236.3, "ωB97M-V": 236.4, "Hartree–Fock": 236.6, "MP2": 235.2, "CCSD(T)": 235.2, "ZBL": 312.8, "Kr–C": 278.9, "Molière": 302.4}, {"distance_Å": 0.45, "r²SCAN": 171.4, "LDA": 170.9, "PBE0": 171.4, "ωB97M-V": 171.5, "Hartree–Fock": 172.1, "MP2": 170.3, "CCSD(T)": 170.5, "ZBL": 229.9, "Kr–C": 203.6, "Molière": 229.0}, {"distance_Å": 0.5, "r²SCAN": 126.4, "LDA": 125.8, "PBE0": 126.4, "ωB97M-V": 126.5, "Hartree–Fock": 127.3, "MP2": 125.4, "CCSD(T)": 125.6, "ZBL": 172.5, "Kr–C": 151.6, "Molière": 176.5}, {"distance_Å": 0.6, "r²SCAN": 71.26, "LDA": 70.64, "PBE0": 71.31, "ωB97M-V": 71.19, "Hartree–Fock": 72.65, "MP2": 70.41, "CCSD(T)": 70.52, "ZBL": 102.0, "Kr–C": 88.13, "Molière": 109.1}, {"distance_Å": 0.7, "r²SCAN": 41.68, "LDA": 41.04, "PBE0": 41.72, "ωB97M-V": 41.61, "Hartree–Fock": 43.16, "MP2": 40.92, "CCSD(T)": 41.11, "ZBL": 63.52, "Kr–C": 53.85, "Molière": 69.83}, {"distance_Å": 0.8, "r²SCAN": 24.99, "LDA": 24.33, "PBE0": 25.03, "ωB97M-V": 24.93, "Hartree–Fock": 26.52, "MP2": 24.36, "CCSD(T)": 24.56, "ZBL": 41.09, "Kr–C": 34.2, "Molière": 45.76}, {"distance_Å": 0.9, "r²SCAN": 15.01, "LDA": 14.34, "PBE0": 15.05, "ωB97M-V": 14.97, "Hartree–Fock": 16.57, "MP2": 14.5, "CCSD(T)": 14.7, "ZBL": 27.37, "Kr–C": 22.37, "Molière": 30.5}, {"distance_Å": 1.0, "r²SCAN": 8.73, "LDA": 8.065, "PBE0": 8.764, "ωB97M-V": 8.698, "Hartree–Fock": 10.28, "MP2": 8.34, "CCSD(T)": 8.499, "ZBL": 18.66, "Kr–C": 14.98, "Molière": 20.59}, {"distance_Å": 1.1, "r²SCAN": 4.618, "LDA": 3.98, "PBE0": 4.651, "ωB97M-V": 4.594, "Hartree–Fock": 6.117, "MP2": 4.373, "CCSD(T)": 4.458, "ZBL": 12.98, "Kr–C": 10.21, "Molière": 14.05}, {"distance_Å": 1.2, "r²SCAN": 1.867, "LDA": 1.271, "PBE0": 1.904, "ωB97M-V": 1.848, "Hartree–Fock": 3.279, "MP2": 1.789, "CCSD(T)": 1.77, "ZBL": 9.173, "Kr–C": 7.063, "Molière": 9.666}, {"distance_Å": 1.3, "r²SCAN": 0.022, "LDA": -0.525, "PBE0": 0.066, "ωB97M-V": 0.008, "Hartree–Fock": 1.325, "MP2": 0.099, "CCSD(T)": -0.03, "ZBL": 6.579, "Kr–C": 4.941, "Molière": 6.697}, {"distance_Å": 1.4, "r²SCAN": -1.194, "LDA": -1.691, "PBE0": -1.143, "ωB97M-V": -1.204, "Hartree–Fock": -0.042, "MP2": -0.993, "CCSD(T)": -1.213, "ZBL": 4.781, "Kr–C": 3.489, "Molière": 4.667}], "closest_approach": {"about": "The turning point of a head-on collision with that energy in the centre-of-mass frame, by interpolating each method's energies.", "values": [{"energy_eV": 1, "distance_Å": {"r²SCAN": 1.242, "LDA": 1.213, "PBE0": 1.244, "ωB97M-V": 1.241, "Hartree–Fock": 1.316, "MP2": 1.242, "CCSD(T)": 1.238, "ZBL": 1.95, "Kr–C": 1.775, "Molière": 1.841}, "formulas'_errors_in_%_of_r²SCAN's_distance": {"ZBL": 57.0, "Kr–C": 42.9, "Molière": 48.2}, "of_the_methods_but_Hartree–Fock": {"spread_in_%_of_r²SCAN's_distance": 2.5, "against_ZBL": "all stop the atoms closer together"}}, {"energy_eV": 3, "distance_Å": {"r²SCAN": 1.154, "LDA": 1.132, "PBE0": 1.155, "ωB97M-V": 1.153, "Hartree–Fock": 1.212, "MP2": 1.148, "CCSD(T)": 1.149, "ZBL": 1.553, "Kr–C": 1.444, "Molière": 1.524}, "formulas'_errors_in_%_of_r²SCAN's_distance": {"ZBL": 34.6, "Kr–C": 25.1, "Molière": 32.1}, "of_the_methods_but_Hartree–Fock": {"spread_in_%_of_r²SCAN's_distance": 2.0, "against_ZBL": "all stop the atoms closer together"}}, {"energy_eV": 10, "distance_Å": {"r²SCAN": 0.976, "LDA": 0.964, "PBE0": 0.977, "ωB97M-V": 0.975, "Hartree–Fock": 1.006, "MP2": 0.968, "CCSD(T)": 0.971, "ZBL": 1.175, "Kr–C": 1.106, "Molière": 1.191}, "formulas'_errors_in_%_of_r²SCAN's_distance": {"ZBL": 20.4, "Kr–C": 13.3, "Molière": 22.0}, "of_the_methods_but_Hartree–Fock": {"spread_in_%_of_r²SCAN's_distance": 1.3, "against_ZBL": "all stop the atoms closer together"}}, {"energy_eV": 30, "distance_Å": {"r²SCAN": 0.764, "LDA": 0.76, "PBE0": 0.764, "ωB97M-V": 0.764, "Hartree–Fock": 0.774, "MP2": 0.76, "CCSD(T)": 0.761, "ZBL": 0.877, "Kr–C": 0.83, "Molière": 0.904}, "formulas'_errors_in_%_of_r²SCAN's_distance": {"ZBL": 14.8, "Kr–C": 8.7, "Molière": 18.3}, "of_the_methods_but_Hartree–Fock": {"spread_in_%_of_r²SCAN's_distance": 0.6, "against_ZBL": "all stop the atoms closer together"}}, {"energy_eV": 100, "distance_Å": {"r²SCAN": 0.54, "LDA": 0.539, "PBE0": 0.54, "ωB97M-V": 0.54, "Hartree–Fock": 0.542, "MP2": 0.538, "CCSD(T)": 0.539, "ZBL": 0.604, "Kr–C": 0.576, "Molière": 0.619}, "formulas'_errors_in_%_of_r²SCAN's_distance": {"ZBL": 11.9, "Kr–C": 6.7, "Molière": 14.7}, "of_the_methods_but_Hartree–Fock": {"spread_in_%_of_r²SCAN's_distance": 0.3, "against_ZBL": "all stop the atoms closer together"}}, {"energy_eV": 300, "distance_Å": {"r²SCAN": 0.365, "LDA": 0.3648, "PBE0": 0.3649, "ωB97M-V": 0.365, "Hartree–Fock": 0.3649, "MP2": 0.3644, "CCSD(T)": 0.3643, "ZBL": 0.4066, "Kr–C": 0.3889, "Molière": 0.4014}, "formulas'_errors_in_%_of_r²SCAN's_distance": {"ZBL": 11.4, "Kr–C": 6.6, "Molière": 10.0}, "of_the_methods_but_Hartree–Fock": {"spread_in_%_of_r²SCAN's_distance": 0.2, "against_ZBL": "all stop the atoms closer together"}}, {"energy_eV": 1000, "distance_Å": {"r²SCAN": 0.2211, "LDA": 0.2211, "PBE0": 0.2211, "ωB97M-V": 0.2211, "Hartree–Fock": 0.221, "MP2": 0.221, "CCSD(T)": 0.2209, "ZBL": 0.2429, "Kr–C": 0.2317, "Molière": 0.2291}, "formulas'_errors_in_%_of_r²SCAN's_distance": {"ZBL": 9.9, "Kr–C": 4.8, "Molière": 3.6}, "of_the_methods_but_Hartree–Fock": {"spread_in_%_of_r²SCAN's_distance": 0.1, "against_ZBL": "all stop the atoms closer together"}}, {"energy_eV": 3000, "distance_Å": {"r²SCAN": 0.1273, "LDA": 0.1273, "PBE0": 0.1273, "ωB97M-V": 0.1273, "Hartree–Fock": 0.1273, "MP2": 0.1273, "CCSD(T)": 0.1273, "ZBL": 0.1368, "Kr–C": 0.1309, "Molière": 0.1277}, "formulas'_errors_in_%_of_r²SCAN's_distance": {"ZBL": 7.4, "Kr–C": 2.8, "Molière": 0.3}, "of_the_methods_but_Hartree–Fock": {"spread_in_%_of_r²SCAN's_distance": 0.0, "against_ZBL": "all stop the atoms closer together"}}]}, "momentum_transfer_cross_section": {"about": "The classical scattering integral of 1 − cos θ over the impact area, at that energy in the centre-of-mass frame, by our own quadrature. A calculated curve counts only where it's positive, so the pair's attraction is left out. The nuclear stopping is the energy that the moving atom loses to one at rest, integrated over the impact area, and so is that area times half its loss in a head-on collision. It's for the elements' mean masses, and leaves out electronic stopping.", "values": [{"energy_eV": 100, "area_Å²": {"r²SCAN": 1.17, "LDA": 1.17, "PBE0": 1.17, "ωB97M-V": 1.17, "Hartree–Fock": 1.19, "MP2": 1.16, "CCSD(T)": 1.16, "ZBL": 1.47, "Kr–C": 1.33, "Molière": 1.57}, "formulas'_errors_in_%_of_r²SCAN's_area": {"ZBL": 25.7, "Kr–C": 13.7, "Molière": 33.9}, "nuclear_stopping": {"H on Hf": {"energy_in_the_laboratory_eV": 101, "eV_Å²": {"r²SCAN": 1.32, "ZBL": 1.65}}, "Hf on H": {"energy_in_the_laboratory_eV": 17807, "eV_Å²": {"r²SCAN": 233.0, "ZBL": 293.0}}}}, {"energy_eV": 300, "area_Å²": {"r²SCAN": 0.569, "LDA": 0.568, "PBE0": 0.569, "ωB97M-V": 0.569, "Hartree–Fock": 0.57, "MP2": 0.567, "CCSD(T)": 0.567, "ZBL": 0.702, "Kr–C": 0.641, "Molière": 0.715}, "formulas'_errors_in_%_of_r²SCAN's_area": {"ZBL": 23.4, "Kr–C": 12.7, "Molière": 25.6}, "nuclear_stopping": {"H on Hf": {"energy_in_the_laboratory_eV": 302, "eV_Å²": {"r²SCAN": 1.92, "ZBL": 2.37}}, "Hf on H": {"energy_in_the_laboratory_eV": 53422, "eV_Å²": {"r²SCAN": 340.0, "ZBL": 419.0}}}}, {"energy_eV": 1000, "area_Å²": {"r²SCAN": 0.222, "LDA": 0.222, "PBE0": 0.222, "ωB97M-V": 0.222, "Hartree–Fock": 0.221, "MP2": 0.221, "CCSD(T)": 0.221, "ZBL": 0.272, "Kr–C": 0.248, "Molière": 0.253}, "formulas'_errors_in_%_of_r²SCAN's_area": {"ZBL": 22.7, "Kr–C": 12.0, "Molière": 14.1}, "nuclear_stopping": {"H on Hf": {"energy_in_the_laboratory_eV": 1006, "eV_Å²": {"r²SCAN": 2.49, "ZBL": 3.06}}, "Hf on H": {"energy_in_the_laboratory_eV": 178073, "eV_Å²": {"r²SCAN": 441.0, "ZBL": 541.0}}}}, {"energy_eV": 3000, "area_Å²": {"r²SCAN": 0.0821, "LDA": 0.0821, "PBE0": 0.0821, "ωB97M-V": 0.0821, "Hartree–Fock": 0.082, "MP2": 0.082, "CCSD(T)": 0.082, "ZBL": 0.0969, "Kr–C": 0.0882, "Molière": 0.0855}, "formulas'_errors_in_%_of_r²SCAN's_area": {"ZBL": 18.0, "Kr–C": 7.5, "Molière": 4.1}, "nuclear_stopping": {"H on Hf": {"energy_in_the_laboratory_eV": 3017, "eV_Å²": {"r²SCAN": 2.77, "ZBL": 3.26}}, "Hf on H": {"energy_in_the_laboratory_eV": 534220, "eV_Å²": {"r²SCAN": 490.0, "ZBL": 578.0}}}}]}, "electronic_states": {"about": "In r²SCAN. The screening is the energy as a share of the bare nuclei's repulsion. The spin is the excess of electrons with one spin over those with the other, or 2S. Where S² is well over S(S + 1), the determinant mixes several spin states, and its spin needn't be the true ground state's. Other methods' spins are given where their lowest configuration's differs. A dipole is positive if the second atom's end is. The next configuration's energy is over the lowest's, and is given only where one that was run lies within 1 eV. It has to differ in its numbers of σ, π, δ or φ electrons, or of doubly filled orbitals.", "values": [{"distance_Å": 0.07, "screening": 0.534, "electrons": "27 σ, 29 π, 13 δ, 4 φ", "spin": 3, "S²": 4.0, "highest_filled_level_eV": -4.55, "dipole_D": 0.09, "spin_in_other_methods": {"Hartree–Fock": 5}, "next_configuration_eV": 0.06, "starts_tried": 25}, {"distance_Å": 0.1, "screening": 0.435, "electrons": "27 σ, 29 π, 13 δ, 4 φ", "spin": 3, "S²": 3.96, "highest_filled_level_eV": -4.57, "dipole_D": 0.15, "next_configuration_eV": 0.11, "starts_tried": 25}, {"distance_Å": 0.125, "screening": 0.374, "electrons": "27 σ, 29 π, 13 δ, 4 φ", "spin": 3, "S²": 3.96, "highest_filled_level_eV": -4.54, "dipole_D": 0.18, "next_configuration_eV": 0.11, "starts_tried": 26}, {"distance_Å": 0.15, "screening": 0.323, "electrons": "27 σ, 29 π, 13 δ, 4 φ", "spin": 3, "S²": 3.96, "highest_filled_level_eV": -4.47, "dipole_D": 0.21, "next_configuration_eV": 0.01, "starts_tried": 26}, {"distance_Å": 0.2, "screening": 0.241, "electrons": "27 σ, 29 π, 13 δ, 4 φ", "spin": 3, "S²": 3.94, "highest_filled_level_eV": -4.36, "dipole_D": 0.25, "next_configuration_eV": 0.0, "starts_tried": 26}, {"distance_Å": 0.25, "screening": 0.182, "electrons": "27 σ, 30 π, 12 δ, 4 φ", "spin": 3, "S²": 4.23, "highest_filled_level_eV": -4.18, "dipole_D": -0.01, "spin_in_other_methods": {"Hartree–Fock": 5}, "next_configuration_eV": 0.04, "starts_tried": 25}, {"distance_Å": 0.3, "screening": 0.141, "electrons": "27 σ, 30 π, 12 δ, 4 φ", "spin": 3, "S²": 4.21, "highest_filled_level_eV": -4.2, "dipole_D": 0.01, "spin_in_other_methods": {"Hartree–Fock": 5}, "next_configuration_eV": 0.1, "starts_tried": 26}, {"distance_Å": 0.35, "screening": 0.113, "electrons": "27 σ, 30 π, 12 δ, 4 φ", "spin": 3, "S²": 4.16, "highest_filled_level_eV": -4.22, "dipole_D": 0.05, "spin_in_other_methods": {"Hartree–Fock": 5}, "next_configuration_eV": 0.15, "starts_tried": 27}, {"distance_Å": 0.4, "screening": 0.0912, "electrons": "27 σ, 30 π, 12 δ, 4 φ", "spin": 3, "S²": 4.08, "highest_filled_level_eV": -4.24, "dipole_D": 0.09, "next_configuration_eV": 0.23, "starts_tried": 28}, {"distance_Å": 0.45, "screening": 0.0744, "electrons": "27 σ, 30 π, 12 δ, 4 φ", "spin": 3, "S²": 3.96, "highest_filled_level_eV": -4.26, "dipole_D": 0.17, "next_configuration_eV": 0.32, "starts_tried": 26}, {"distance_Å": 0.5, "screening": 0.0609, "electrons": "27 σ, 30 π, 12 δ, 4 φ", "spin": 3, "S²": 3.77, "highest_filled_level_eV": -4.28, "dipole_D": 0.28, "next_configuration_eV": 0.22, "starts_tried": 21}, {"distance_Å": 0.6, "screening": 0.0412, "electrons": "28 σ, 29 π, 12 δ, 4 φ", "spin": 1, "S²": 0.89, "highest_filled_level_eV": -4.04, "dipole_D": 0.3, "next_configuration_eV": 0.25, "starts_tried": 20}, {"distance_Å": 0.7, "screening": 0.0281, "electrons": "28 σ, 29 π, 12 δ, 4 φ", "spin": 1, "S²": 0.91, "highest_filled_level_eV": -3.82, "dipole_D": 0.52, "next_configuration_eV": 0.31, "starts_tried": 20}, {"distance_Å": 0.8, "screening": 0.0193, "electrons": "28 σ, 29 π, 12 δ, 4 φ", "spin": 1, "S²": 0.93, "highest_filled_level_eV": -3.66, "dipole_D": 0.69, "next_configuration_eV": 0.32, "starts_tried": 20}, {"distance_Å": 0.9, "screening": 0.013, "electrons": "28 σ, 29 π, 12 δ, 4 φ", "spin": 1, "S²": 0.98, "highest_filled_level_eV": -3.53, "dipole_D": 0.78, "next_configuration_eV": 0.3, "starts_tried": 18}, {"distance_Å": 1.0, "screening": 0.00842, "electrons": "28 σ, 29 π, 12 δ, 4 φ", "spin": 1, "S²": 1.03, "highest_filled_level_eV": -3.43, "dipole_D": 0.8, "next_configuration_eV": 0.25, "starts_tried": 18}, {"distance_Å": 1.1, "screening": 0.0049, "electrons": "28 σ, 29 π, 12 δ, 4 φ", "spin": 1, "S²": 1.1, "highest_filled_level_eV": -3.37, "dipole_D": 0.78, "next_configuration_eV": 0.19, "starts_tried": 18}, {"distance_Å": 1.2, "screening": 0.00216, "electrons": "28 σ, 29 π, 12 δ, 4 φ", "spin": 1, "S²": 1.15, "highest_filled_level_eV": -3.35, "dipole_D": 0.74, "next_configuration_eV": 0.14, "starts_tried": 19}, {"distance_Å": 1.3, "screening": 2.79e-05, "electrons": "28 σ, 29 π, 12 δ, 4 φ", "spin": 1, "S²": 1.21, "highest_filled_level_eV": -3.35, "dipole_D": 0.72, "next_configuration_eV": 0.1, "starts_tried": 22}, {"distance_Å": 1.4, "screening": -0.00161, "electrons": "28 σ, 29 π, 12 δ, 4 φ", "spin": 1, "S²": 1.25, "highest_filled_level_eV": -3.39, "dipole_D": 0.75, "next_configuration_eV": 0.06, "starts_tried": 22}]}, "convergence_with_the_basis": [{"distance_Å": 0.125, "r²SCAN_eV": {"double_zeta": 3100.6, "triple_zeta": 3098.9, "quadruple_zeta": 3098.4}, "triple_over_quadruple_in_%": 0.0}, {"distance_Å": 0.35, "r²SCAN_eV": {"double_zeta": 334.4, "triple_zeta": 333.7, "quadruple_zeta": 333.5}, "triple_over_quadruple_in_%": 0.0}, {"distance_Å": 0.8, "r²SCAN_eV": {"double_zeta": 25.18, "triple_zeta": 24.99, "quadruple_zeta": 24.89}, "triple_over_quadruple_in_%": 0.4}, {"distance_Å": 1.1, "r²SCAN_eV": {"double_zeta": 4.69, "triple_zeta": 4.618, "quadruple_zeta": 4.607}, "triple_over_quadruple_in_%": 0.2}], "against_VASP": {"about": "How close VASP's PAW files can come. These are other runs than those above: r²SCAN without spin and with Fermi smearing of 0.3 eV, for the pair and its atoms, so that both codes treat spin and occupations alike. The values are free energies. VASP had its PBE-made files, a cubic box of 11 Å and the stated cutoff. Its error is against PySCF with all electrons, and includes those of its frozen cores, its overlapping spheres, its cutoff and its box, and that of PySCF's basis. The box's reached 3.5% in tests with Cs, at 3 eV. VASP's error is given as a percentage only where the all-electron repulsion is over 3 eV. A null is a run that didn't converge or finish, as VASP's may not where its spheres overlap far.", "values": [{"distance_Å": 0.45, "all_electrons_eV": 170.7, "VASP_eV": {"H and Hf at 400 eV": 68.35, "H and Hf_pv at 400 eV": 132.9, "H_h_GW and Hf_sv_GW at 900 eV": 134.1}, "error_in_%": {"H and Hf at 400 eV": -60.0, "H and Hf_pv at 400 eV": -22.1, "H_h_GW and Hf_sv_GW at 900 eV": -21.5}}, {"distance_Å": 0.5, "all_electrons_eV": 125.5, "VASP_eV": {"H and Hf at 400 eV": 55.88, "H and Hf_pv at 400 eV": 105.0, "H_h_GW and Hf_sv_GW at 900 eV": 103.9}, "error_in_%": {"H and Hf at 400 eV": -55.5, "H and Hf_pv at 400 eV": -16.3, "H_h_GW and Hf_sv_GW at 900 eV": -17.2}}, {"distance_Å": 0.6, "all_electrons_eV": 70.06, "VASP_eV": {"H and Hf at 400 eV": 37.57, "H and Hf_pv at 400 eV": 65.91, "H_h_GW and Hf_sv_GW at 900 eV": 62.98}, "error_in_%": {"H and Hf at 400 eV": -46.4, "H and Hf_pv at 400 eV": -5.9, "H_h_GW and Hf_sv_GW at 900 eV": -10.1}}, {"distance_Å": 0.7, "all_electrons_eV": 40.49, "VASP_eV": {"H and Hf at 400 eV": 25.15, "H and Hf_pv at 400 eV": 41.22, "H_h_GW and Hf_sv_GW at 900 eV": 38.46}, "error_in_%": {"H and Hf at 400 eV": -37.9, "H and Hf_pv at 400 eV": 1.8, "H_h_GW and Hf_sv_GW at 900 eV": -5.0}}, {"distance_Å": 0.8, "all_electrons_eV": 23.8, "VASP_eV": {"H and Hf at 400 eV": 16.5, "H and Hf_pv at 400 eV": 25.32, "H_h_GW and Hf_sv_GW at 900 eV": 23.38}, "error_in_%": {"H and Hf at 400 eV": -30.7, "H and Hf_pv at 400 eV": 6.4, "H_h_GW and Hf_sv_GW at 900 eV": -1.8}}, {"distance_Å": 0.9, "all_electrons_eV": 13.81, "VASP_eV": {"H and Hf at 400 eV": 10.31, "H and Hf_pv at 400 eV": 14.95, "H_h_GW and Hf_sv_GW at 900 eV": 13.82}, "error_in_%": {"H and Hf at 400 eV": -25.4, "H and Hf_pv at 400 eV": 8.2, "H_h_GW and Hf_sv_GW at 900 eV": 0.0}}, {"distance_Å": 1.0, "all_electrons_eV": 7.515, "VASP_eV": {"H and Hf at 400 eV": 5.808, "H and Hf_pv at 400 eV": 8.12, "H_h_GW and Hf_sv_GW at 900 eV": 7.588}, "error_in_%": {"H and Hf at 400 eV": -22.7, "H and Hf_pv at 400 eV": 8.0, "H_h_GW and Hf_sv_GW at 900 eV": 1.0}}, {"distance_Å": 1.1, "all_electrons_eV": 3.389, "VASP_eV": {"H and Hf at 400 eV": 2.541, "H and Hf_pv at 400 eV": 3.628, "H_h_GW and Hf_sv_GW at 900 eV": 3.446}, "error_in_%": {"H and Hf at 400 eV": -25.0, "H and Hf_pv at 400 eV": 7.0, "H_h_GW and Hf_sv_GW at 900 eV": 1.7}}, {"distance_Å": 1.2, "all_electrons_eV": 0.626, "VASP_eV": {"H and Hf at 400 eV": 0.206, "H and Hf_pv at 400 eV": 0.69, "H_h_GW and Hf_sv_GW at 900 eV": 0.66}}, {"distance_Å": 1.3, "all_electrons_eV": -1.225, "VASP_eV": {"H and Hf at 400 eV": -1.424, "H and Hf_pv at 400 eV": -1.218, "H_h_GW and Hf_sv_GW at 900 eV": -1.208}}, {"distance_Å": 1.4, "all_electrons_eV": -2.442, "VASP_eV": {"H and Hf at 400 eV": -2.529, "H and Hf_pv at 400 eV": -2.445, "H_h_GW and Hf_sv_GW at 900 eV": -2.435}}, {"distance_Å": 1.5, "all_electrons_eV": -3.209, "VASP_eV": {"H and Hf at 400 eV": -3.242, "H and Hf_pv at 400 eV": -3.211, "H_h_GW and Hf_sv_GW at 900 eV": -3.207}}, {"distance_Å": 1.6, "all_electrons_eV": -3.657, "VASP_eV": {"H and Hf at 400 eV": -3.661, "H and Hf_pv at 400 eV": -3.656, "H_h_GW and Hf_sv_GW at 900 eV": -3.655}}]}, "run_times": ["a free atom's levels in PySCF, in r²SCAN and then Hartree–Fock, to choose its frozen core, 2 runs (1 atoms): 2 to 20 s each on 16 vCPUs (AMD EPYC).", "all-electron runs of a free atom in PySCF: a search of its configurations in r²SCAN, and then LDA, PBE0, ωB97M-V, Hartree–Fock, MP2 and CCSD(T), 2 runs (1 atoms): 9 to 361 s each on 16 vCPUs (AMD EPYC).", "all-electron runs of the pair at each distance in PySCF: a search of its configurations in r²SCAN, and then LDA, PBE0, ωB97M-V, Hartree–Fock, MP2 and CCSD(T) (2 atoms): 3,074 s on 32 vCPUs (AMD EPYC).", "a search of the pair's configurations, in all-electron Hartree–Fock in PySCF (2 atoms): 1,325 s on 16 vCPUs (AMD EPYC).", "all-electron runs of a free atom in PySCF, from each high-spin filling of its s and d orbitals: r²SCAN, LDA, PBE0, ωB97M-V, Hartree–Fock, MP2 and CCSD(T) (1 atoms): 365 s on 16 vCPUs (Intel Xeon).", "all-electron r²SCAN single points without spin in PySCF, of the pair and its atoms (2 atoms): 62 s on 16 vCPUs (AMD EPYC)."]}